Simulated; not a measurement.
{"formula": "Y6Rh5Zn", "space_group": "Immm", "property": "relaxed structure and formation energy", "method": {"name": "r²SCAN", "program": "dft", "known_error": "On alloys and other crystals with few anions or none in our tests, it missed measured formation enthalpies by 0.05 eV per atom and volumes by 1.5% on average. Its competing phases and elements may have used any of our builds. Put on one zero, their energies agreed within 0.13 meV per atom in nine of ten, but about one magnetic run in fifty ended in another state."}, "notes": ["A learned potential took the relaxation's first steps, and DFT finished it. No distortion of lower symmetry was looked for, except any that an order of spins or orbitals brings, so the crystal may be unstable against one.", "The hull is built from a list of measured and predicted phases of these elements, in the same method. Most of those were relaxed by a learned potential and then loosely by DFT, which in a few left the potential's cell as it was.", "In our tests the cohesive energies of 22 transition metals missed by 0.4 eV per atom on average, and a compound carries its elements' errors in proportion.", "The states at the Fermi level are averaged over about 0.1 eV.", "A label such as Y1 counts that element's sites, in the structure's order.", "The formation energy is relative to hcp Y (ferromagnetic in r²SCAN, unlike the real metal; the moments lower that metal by about 40 meV per Y atom), fcc Rh and hcp Zn.", "Our list of phases has no other structure of this formula, so none was compared."], "structure": {"cell": {"a": 4.855, "b": 6.875, "c": 14.617}, "sites": [["Y", "4g", 0, 0.2434, 0], ["Y", "8l", 0, 0.2528, 0.331], ["Rh", "2b", 0, 0.5, 0.5], ["Rh", "4i", 0, 0, 0.1671], ["Rh", "4j", 0.5, 0, 0.3344], ["Zn", "2c", 0.5, 0.5, 0]], "relaxed_in": "r²SCAN", "before_relaxation": {"source": "a calculated one from the Alexandria database", "space_group": "Immm", "cell": {"a": 4.886, "b": 6.907, "c": 14.722}, "sites": [["Y", "4g", 0, 0.2431, 0], ["Y", "8l", 0, 0.253, 0.3308], ["Rh", "2b", 0, 0.5, 0.5], ["Rh", "4i", 0, 0, 0.1669], ["Rh", "4j", 0.5, 0, 0.3347], ["Zn", "2c", 0.5, 0.5, 0]]}}, "values": {"formation_energy_eV_per_atom": -0.784, "energy_above_hull_meV_per_atom": 20, "cohesive_energy_eV_per_atom": 5.23, "band_gap_eV": 0.0, "states_at_fermi_level_per_eV_per_atom": 0.5, "unenhanced_sommerfeld_coefficient_mJ_per_K2_per_mol_of_atoms": 1.17, "density_g_per_cm3": 7.58, "volume_Å3_per_atom": 20.33, "magnetic_order": "none", "dimensions_of_bonding": 3, "is_polar": false, "nearest_neighbours_Å": {"Y–Rh": 2.95, "Y–Zn": 3.0}, "neighbours": {"Y1": "6 Rh (2 at 2.95, 2 at 2.96 and 2 at 3.00 Å), 2 Zn at 3.00 Å and 6 Y (1 at 3.35, 4 at 3.46 and 1 at 3.53 Å)", "Y2": "7 Rh at 2.95 to 3.00 Å, 1 Zn at 3.02 Å and 6 Y at 3.39 to 3.48 Å", "Rh1": "8 Y (4 at 2.95 and 4 at 3.00 Å), 2 Zn at 3.44 Å and 4 Rh at 3.44 Å", "Rh2": "8 Y at 2.96 Å and 6 Rh (4 at 3.44 and 2 at 3.45 Å)", "Rh3": "8 Y (2 at 2.95, 4 at 2.99 and 2 at 3.00 Å), 2 Zn at 3.43 Å and 4 Rh (2 at 3.44 and 2 at 3.45 Å)", "Zn": "8 Y (4 at 3.00 and 4 at 3.02 Å) and 6 Rh (4 at 3.43 and 2 at 3.44 Å)"}, "lowest_mixture_of_other_formulas": [{"formula": "Y2Rh2Zn", "space_group": "Immm", "share_of_atoms": 0.417, "formation_energy_eV_per_atom": -0.816, "structure_is_from": "OQMD"}, {"formula": "Y5Rh3", "space_group": "P4/ncc", "share_of_atoms": 0.333, "formation_energy_eV_per_atom": -0.737, "structure_is_by_analogy": true}, {"formula": "YRh", "space_group": "Pm-3m", "share_of_atoms": 0.25, "formation_energy_eV_per_atom": -0.874, "structure_is_from": "the Materials Project"}], "energy_above_that_mixture_meV_per_atom": 20}, "notes_on_the_results": {"notes": ["The relaxed crystal is itself among the listed phases, one from Alexandria.", "No lower state came from starting with parallel or opposed spins."]}, "run_times": {"relaxation_and_ground_state": ["The learned potential PET-MAD, first guess at the structure, which DFT may not use (12 atoms): 11 s on 4 vCPUs (AMD EPYC).", "r²SCAN single point, 10 runs (12 atoms): from 10 s (135 k-points, light settings) to 41 s (135 k-points, spin-polarised, light settings) on 4 vCPUs (AMD EPYC), summing to 4.2 min.", "r²SCAN single point (12 atoms, 432 k-points): 11 s on 16 vCPUs (AMD EPYC).", "r²SCAN relaxation, 2 runs (12 atoms): 9 s (160 k-points, 5 steps) and 15 s (432 k-points, 4 steps) on 16 vCPUs (AMD EPYC).", "r²SCAN single point with band energies (12 atoms, 200 k-points, bands at 175 k-points): 18 s on 16 vCPUs (AMD EPYC).", "Together these used 32 vCPU-minutes."]}}